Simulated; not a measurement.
{"formula": "RhZnGa", "space_group": "C2/m", "property": "orbital make-up of the electronic states", "method": {"name": "r²SCAN, with Löwdin's projections of the states", "program": "our DFT code", "known_error": "In our tests on 61 crystals, our DFT code and VASP agreed within 0.05 eV on a centre and 1 point on a share nine times in ten, but another choice of orbitals often changes a share by 10 to 60% of itself, and typically moves a centre by 0.1 eV, or by 0.3 for an early metal's d and 0.7 for a metal's p."}, "notes": ["Our DFT code projects the states on free atoms' orbitals, made orthogonal by Löwdin's method, and our own script averages over energy, so counts and shares are approximate.", "A shell's centre is the mean energy of the middle 80% of its filled states, over all its element's atoms, and its marks are the means around their 10% and 90% points. Its count includes its share of the bonds, so a formally empty shell has one too.", "In our tests against measurement (in arXiv:1505.05245 and arXiv:2007.11150), r²SCAN put the d states of Zn and Cd 1.6 to 3.2 eV too high.", "Energies are from the Fermi level, and states are counted down to −12 eV, or −17 for Zn 3d, Ga 4s and Ga 4p. A shell may have gaps between its marks, so its centre is a mean and needn't be a level. Weight in a distant band can pull a mark far out, and the centre too.", "Densities of states are of both spins, and are converged to about 5%, except beside narrow peaks and in dips. Those at the Fermi level are averaged over about 0.1 eV, so beside a steep edge they take in its tail.", "The rest of the states lies in shells that aren't named, such as most elements' outer s, or in no orbital, as between the atoms. Most metals' empty p shells aren't projected on, so their neighbours' counts and shares take in part of that weight."], "structure": {"cell": {"a": 9.053, "b": 2.926, "c": 6.757, "beta": 111.16}, "sites": [["Rh", "4i", 0.0208, 0, 0.28], ["Zn", "4i", 0.3501, 0, 0.9447], ["Ga", "4i", 0.3306, 0, 0.3916]], "relaxed_in": "r²SCAN", "starting_structure": "a calculated one from the Alexandria database"}, "values": {"filled_shells": {"Rh 4d": {"electrons_per_atom": 8.6, "centre_eV": -2.63, "lower_mark_eV": -5.1, "upper_mark_eV": -1.1}, "Zn 3d": {"electrons_per_atom": 10.0, "centre_eV": -7.57, "lower_mark_eV": -8.1, "upper_mark_eV": -6.9}, "Ga 4s": {"electrons_per_atom": 1.1, "centre_eV": -7.07, "lower_mark_eV": -10.3, "upper_mark_eV": -1.8}, "Ga 4p": {"electrons_per_atom": 2.3, "centre_eV": -4.36, "lower_mark_eV": -8.7, "upper_mark_eV": -0.9}}, "states_at_the_fermi_level_per_eV_per_atom": 0.32, "mean_states_per_eV_per_atom_in_ranges_from_the_fermi_level": {"−1.5 to 0 eV": 0.52, "−0.3 to 0 eV": 0.38, "0 to 0.3 eV": 0.32, "0 to 1.5 eV": 0.3}, "shares_at_the_fermi_level_percent": {"Rh 4d": 40, "Ga 4p": 26, "Ga 4s": 9, "Zn 3d": 1, "the rest": 23}, "states_at_the_fermi_level_per_eV_per_atom_of_its_element": {"Rh 4d": 0.39, "Zn 3d": 0.012, "Ga 4s": 0.088, "Ga 4p": 0.26}}, "ground_state": {"method": "r²SCAN", "program": "our DFT code", "energy_above_hull_meV_per_atom": 91, "magnetic_order": "none"}, "notes_on_the_results": {"notes": ["Within 1.5 eV of the Fermi level the density of states, per eV and atom and averaged over about 0.1 eV, is highest (0.90) at −1.35 eV. Within 1.5 eV of the Fermi level it is lowest (0.19) at the upper end of that range."]}, "run_times": {"this_property": ["Our DFT code, r²SCAN single point with density of states (6 atoms, 1,014 k-points, 6,336-point k-mesh for the density of states): 38 s on 16 vCPUs (Intel Xeon)."]}}